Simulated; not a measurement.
{"formula": "MgSn2O5", "space_group": "Cmcm", "property": "Seebeck coefficient against doping and temperature", "of": {"carriers": "holes"}, "method": {"name": "Boltzmann equation at a constant relaxation time, on r²SCAN's bands with spin–orbit coupling", "program": "The DFT code and BoltzTraP2 26.3.1", "known_error": "In our only tests with gaps over 1 eV in r²SCAN, on three oxides and TiCoSb, whose gaps reach 2.2 eV, it fell short of all 14 measured coefficients, typically by a third. Our checks add no k-points between the lines that a note describes, so a value can occasionally be off by several times what they show, above all where many bands cross near an edge, as in a supercell."}, "notes": ["Each mass is that of one parabolic band with as many holes and the same conductivity or Seebeck coefficient.", "While one sign of carrier conducts, the coefficient depends on how the relaxation time changes with energy, and not on its length. The second set of values has scattering in proportion to the density of states, which in doped crystals missed measurements by more, nearly always falling short, and sometimes had the wrong sign.", "Doping only moves the Fermi level in the static crystal's bands, which is crude at 10²¹ per cm³. Phonon drag and polarons are left out, and whether the crystal can be so doped or so heated isn't calculated.", "The remaining notes are on the crystal's structure and ground state.", "The gap in r²SCAN is typically 20 to 30% too narrow, by our tests."], "caution": "Some of these results are doubtful; see the notes after them.", "structure": {"cell": {"a": 3.941, "b": 10.319, "c": 10.214}, "sites": [["Mg", "4c", 0, 0.1877, 0.25], ["Sn", "8f", 0, 0.1356, 0.5666], ["O", "4c", 0, 0.7745, 0.25], ["O", "8f", 0, 0.0516, 0.1151], ["O", "8f", 0, 0.3059, 0.0642]], "relaxed_in": "r²SCAN", "starting_structure": "a calculated one from the Materials Project"}, "values": {"net_doping_per_cm3": [1e+18, 1e+19, 1e+20, 1e+21], "seebeck_coefficient_microvolt_per_K": {"300 K": [704, 506, 309, 126], "600 K": [775, 577, 379, 184], "900 K": [819, 621, 423, 227]}, "seebeck_coefficient_with_scattering_by_density_of_states_microvolt_per_K": {"300 K": [658, 460, 265, 95], "600 K": [739, 540, 343, 151], "900 K": [780, 582, 384, 187]}, "seebeck_coefficient_by_axis_microvolt_per_K": {"a": {"300 K": [651, 453, 256, 66], "600 K": [763, 565, 369, 199], "900 K": [861, 663, 466, 284]}, "b": {"300 K": [693, 495, 298, 106], "600 K": [776, 578, 380, 193], "900 K": [867, 668, 471, 286]}, "c": {"300 K": [708, 510, 313, 130], "600 K": [776, 578, 380, 184], "900 K": [815, 616, 418, 221]}}, "conductivity_over_relaxation_time_1e18_per_ohm_m_s": {"300 K": [0.015, 0.15, 1.4, 13], "600 K": [0.011, 0.11, 1.1, 10], "900 K": [0.0085, 0.085, 0.84, 7.8]}, "conductivity_over_relaxation_time_by_axis_1e18_per_ohm_m_s": {"a": {"300 K": [0.003, 0.03, 0.28, 1.7], "600 K": [0.0016, 0.016, 0.16, 1.3], "900 K": [0.0013, 0.013, 0.13, 1.2]}, "b": {"300 K": [0.0017, 0.017, 0.17, 1.4], "600 K": [0.0012, 0.012, 0.12, 1.1], "900 K": [0.001, 0.01, 0.1, 0.97]}, "c": {"300 K": [0.039, 0.39, 3.9, 36], "600 K": [0.031, 0.31, 3.1, 28], "900 K": [0.023, 0.23, 2.3, 21]}}, "fermi_level_below_the_valence_band_top_eV": {"300 K": [-0.15, -0.09, -0.03, 0.05], "600 K": [-0.36, -0.24, -0.12, 0.02], "900 K": [-0.59, -0.41, -0.23, -0.04]}, "conductivity_mass_in_electron_masses": {"300 K": [1.9, 1.9, 2.0, 2.2], "600 K": [2.5, 2.5, 2.5, 2.8], "900 K": [3.3, 3.3, 3.4, 3.6]}, "seebeck_mass_in_electron_masses": {"300 K": [5.1, 5.1, 5.1, 4.8], "600 K": [4.4, 4.4, 4.4, 4.2], "900 K": [4.2, 4.2, 4.1, 4.0]}, "highest_power_factor_over_relaxation_time_1e10_W_per_m_K2_s": {"300 K": 22, "600 K": 35, "900 K": 40}, "doping_at_that_power_factor_per_cm3": {"300 K": 6e+20, "600 K": 1e+21, "900 K": 1e+21}, "seebeck_coefficient_at_that_power_factor_microvolt_per_K": {"300 K": 163, "600 K": 184, "900 K": 227}, "gap_of_these_bands_eV": 2.63}, "ground_state": {"method": "r²SCAN", "program": "dft", "energy_above_hull_meV_per_atom": 57, "magnetic_order": "none"}, "notes_on_the_results": {"notes": ["The bands have a gap of 2.63 eV, against a gap of 2.63 eV without spin–orbit coupling.", "Within 0.3 eV of their top, the valence bands have maxima at a point near k = (0.41, 0.99, 0) (2 valleys) and at Γ (one valley, 0.23 eV lower). Here k is in the reciprocal axes of the conventional cell. Valleys with a barrier of under 15 meV between them count as one. Where two bands cross, the interpolation can make the crossing look like a valley.", "The sums count the calculated bands' states within 1.2 eV of the band edges, with BoltzTraP2's limit on the Fermi function's argument (fd._FD_XMAX) set to 60. For the second set, our script finds the mean squared velocity at each energy in bins of 0.005 meV, on up to eight randomly shifted k-meshes.", "BoltzTraP2 interpolated the bands from 748 k-points that symmetry leaves distinct, and misses further points near the edges by about 1 meV. The crystal's lattice planes lie up to 10.2 Å apart, so each k-point near a band edge was put on a line of 12 across the zone, at right angles to those planes. As a check, the sums were repeated with lines of half as many, and with a Fourier series that is smoother from one line to the next, each time with other random shifts. That changes the given tables of Seebeck coefficients and conductivities by 5% or less, with a coefficient's size taken as at least 86 μV/K and at most 500.", "The values without an axis are for grains of all orientations side by side. It can conduct under 5% as well along a and along b as it does at best, so the coefficient there is of little use.", "The highest power factor is sought among the dopings of 10¹⁷ to 10²¹ per cm³ that give the coefficient the carriers' own sign, and leave the Fermi level within 0.5 eV of the gap. At 600 and 900 K it is still rising at one of those limits."]}, "run_times": {"this_property": ["r²SCAN+SOC single point with band energies, 3 runs (16 atoms, 48 k-points): from 15 s (bands at 40 k-points) to 43 s (bands at 194 k-points) on 16 vCPUs (AMD EPYC), summing to 86 s.", "r²SCAN+SOC single point with band energies, 2 runs (16 atoms, 48 k-points): 45 s (bands at 233 k-points) and 84 s (bands at 234 k-points) on 16 vCPUs (Intel Xeon).", "BoltzTraP2, band interpolation and Boltzmann transport, 3 runs (16 atoms, 14 bands): from 31 s (553 irreducible k-points) to 35 s (748 irreducible k-points) on 4 vCPUs (Intel Xeon), summing to 98 s.", "BoltzTraP2, band interpolation and search for valleys (16 atoms, 14 bands, 287 irreducible k-points): 3 s on 4 vCPUs (AMD EPYC).", "Together these used 64 vCPU-minutes."]}}